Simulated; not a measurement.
{"formula": "Sc6As2TeSe3", "space_group": "C2/m", "property": "electric field gradients and quadrupole couplings", "method": {"name": "r²SCAN", "program": "dft", "known_error": "In our tests on 74 crystals, 83 quadrupole couplings of various elements lay typically 10% from the measured ones, and within 25% four times in five, though small ones can be far off."}, "notes": ["The gradients are for atoms at rest. Vzz is the tensor's principal value of largest size. A coupling is the size of eQVzz/h, for the isotope's tabulated quadrupole moment Q (Stone, IAEA, INDC(NDS)-0833, 2021). A site's number counts its element's sites in the structure's order.", "Spin–orbit coupling is left out, which can move the gradients at and beside Te. In our tests it moved some heavy elements' by next to nothing, and Bi's in Bi₂Se₃ by over half."], "caution": "Some of these results are doubtful; see the notes after them.", "values": {"sites": {"Sc1": {"Vzz_1e21_V_per_m2": 0.41, "asymmetry": 0.76, "isotope": "45Sc", "quadrupole_coupling_size_MHz": 2.19, "highest_NQR_line_MHz": 0.441}, "Sc2": {"Vzz_1e21_V_per_m2": 0.41, "asymmetry": 0.72, "isotope": "45Sc", "quadrupole_coupling_size_MHz": 2.2, "highest_NQR_line_MHz": 0.445}, "Sc3": {"Vzz_1e21_V_per_m2": -0.22, "asymmetry": 0.83, "isotope": "45Sc", "quadrupole_coupling_size_MHz": 1.2, "highest_NQR_line_MHz": 0.237}, "As": {"Vzz_1e21_V_per_m2": 0.41, "asymmetry": 0.52, "Vzz_axis": "at 73° to its shortest bond (to Sc)", "isotope": "75As", "quadrupole_coupling_size_MHz": 3.1, "highest_NQR_line_MHz": 1.62}, "Te": {"Vzz_1e21_V_per_m2": 2.61, "asymmetry": 0.52}, "Se1": {"Vzz_1e21_V_per_m2": 3.92, "asymmetry": 0.5}, "Se2": {"Vzz_1e21_V_per_m2": -2.23, "asymmetry": 0.54}}}, "structure": {"cell": {"a": 17.082, "b": 3.916, "c": 7.863, "beta": 103.08}, "sites": [["Sc", "4i", 0.1716, 0, 0.5759], ["Sc", "4i", 0.1758, 0, 0.1075], ["Sc", "4i", 0.4928, 0, 0.7232], ["As", "4i", 0.3326, 0, 0.664], ["Te", "2a", 0, 0, 0], ["Se", "2c", 0, 0, 0.5], ["Se", "4i", 0.3374, 0, 0.1645]], "relaxed_in": "r²SCAN", "starting_structure": "a calculated one from the Alexandria database"}, "ground_state": {"method": "r²SCAN", "program": "dft", "energy_above_hull_meV_per_atom": 37, "magnetic_order": "none"}, "notes_on_the_results": {"notes": ["By Löwdin's projections, As's p orbital along the axis of Vzz holds 1.40 electrons, and the two across it 1.39 each on average. These counts move charge from anions to cations, so they compare only between sites with like neighbours, and to about 0.03 electron. In our tests an imbalance of under 0.2 electron followed the gradient poorly.", "At Sc1, Sc2, Sc3, Te, Se1 and Se2, a coarser mesh of k-points may change the gradient by up to a quarter, or by 0.04 × 10²¹ V/m² where it is small.", "Where the asymmetry is near 1, Vzz's sign and axis say little."]}, "run_times": {"this_property": ["r²SCAN single point with electric field gradients, 2 runs (12 atoms): 17 s (405 k-points) and 32 s (756 k-points) on 16 vCPUs (AMD EPYC).", "r²SCAN single point (12 atoms, 405 k-points): 22 s on 16 vCPUs (AMD EPYC).", "Together these used 19 vCPU-minutes."]}}